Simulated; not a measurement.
{"formula": "SrV2F6", "space_group": "P-31m", "property": "orbital make-up of the electronic states", "method": {"name": "r²SCAN+U (U = 1 eV on V), with Löwdin's projections of the states", "program": "our DFT code", "known_error": "In our tests on eleven compounds of Cr to Ni, VASP's U, which acts on other orbitals than our DFT code's, gave the d states 1 to 9 points more of the valence edge, in one made the lowest empty state another band's, and moved the d states' centre up by up to 0.4 eV and the anion's p down by up to 0.6 in the five where those were compared, while another choice of orbitals often changes a share by 10 to 60% of itself."}, "notes": ["Our DFT code projects the states on free atoms' orbitals, made orthogonal by Löwdin's method, and our own script averages over energy, so counts and shares are approximate.", "A shell's centre is the mean energy of the middle 80% of its filled states, over all its element's atoms, and its marks are the means around their 10% and 90% points. Its count includes its share of the bonds, so a formally empty shell has one too.", "What a shell has below the lowest energy that is counted, as in the 2s bands of N, O and F, is left out, so its count can be short.", "Energies are from the valence-band top, and states are counted down to −12 eV. A shell may have gaps between its marks, so its centre is a mean and needn't be a level. Weight in a distant band can pull a mark far out, and the centre too.", "The U lowers the filled states of the shell that it acts on and raises the empty ones, so these figures depend on its size.", "The shares of the highest filled and the lowest empty state are means over any states that are degenerate with them. Those within 0.3 eV can differ, since a flatter band nearby can outweigh that state.", "The empty d shell of Sr is projected on for the shares, and not for the counts.", "The d shell of Sr is wide enough to take in part of the neighbours' states, so its weight in the filled states can be too high.", "The remaining notes are on the crystal's structure and ground state.", "In our tests on five chlorides and bromides, the gap in r²SCAN with a U was up to 1.5 eV too narrow. We have tested no fluoride, whose gap may be several eV too narrow.", "r²SCAN+U can choose the wrong magnetic order, or give one to a crystal that really has none."], "caution": "Some of these results are doubtful; see the notes after them.", "structure": {"cell": {"a": 5.397, "c": 5.287}, "sites": [["Sr", "1a", 0, 0, 0], ["V", "2d", "1/3", "2/3", 0.5], ["F", "6k", 0.3543, 0, 0.2833]], "relaxed_in": "r²SCAN+U (U = 1 eV on V)", "starting_structure": "a calculated one from the Alexandria database"}, "values": {"filled_shells": {"V 3d": {"electrons_per_atom": 3.4, "centre_eV": -0.75, "lower_mark_eV": -6.6, "upper_mark_eV": 0.0}, "F 2p": {"electrons_per_atom": 5.7, "centre_eV": -6.22, "lower_mark_eV": -7.1, "upper_mark_eV": -5.4}}, "shares_within_0.3_eV_of_the_valence_band_top_percent": {"V 3d": 92, "F 2p": 7}, "shares_within_0.3_eV_of_the_conduction_band_bottom_percent": {"F 2p": 1, "Sr 4d": 1, "the rest": 98}, "shares_of_the_highest_filled_state_percent": {"V 3d": 93, "F 2p": 6, "the rest": 1}, "shares_of_the_lowest_empty_state_percent": {"the rest": 99}}, "ground_state": {"method": "r²SCAN+U", "program": "our DFT code", "energy_above_hull_meV_per_atom": 28, "magnetic_order": "antiferromagnetic"}, "notes_on_the_results": {"notes": ["The rest of the states lies in shells that aren't named, such as most elements' outer s, or in no orbital, as between the atoms. At the conduction-band bottom it is so large that the named shells are a poor description. Most metals' empty p shells aren't projected on, so their neighbours' counts and shares take in part of that weight."]}, "run_times": {"this_property": ["Our DFT code, r²SCAN+U single point with density of states, 2 runs (9 atoms, 180 k-points, 1,584-point k-mesh for the density of states, spin-polarised): 26 to 30 s each on 16 vCPUs (AMD EPYC).", "Of these, the runs added for the analysis of the shells (methods run: r²SCAN+U) used 6.9 vCPU-minutes.", "Of these, the runs added for the analysis of the band edges (methods run: r²SCAN+U) used 8.0 vCPU-minutes.", "A calculation may also rest on runs that weren't added for it."]}}